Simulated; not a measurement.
{"formula": "RbPbCuCl5", "space_group": "C2/c", "property": "relaxed structure and formation energy", "method": {"name": "r²SCAN+U+rVV10 (U = 3 eV on Cu)", "program": "dft", "known_error": "On oxides, oxysalts and halides of mono- and divalent Cu in our tests, each left out of the fit of its elements' energies, it missed measured formation enthalpies by 0.02 eV per atom on average. Its competing phases and elements may have used any of our builds. Put on one zero, their energies agreed within 0.13 meV per atom in nine of ten, but about one magnetic run in fifty ended in another state."}, "notes": ["A learned potential took the relaxation's first steps, and DFT finished it. No distortion of lower symmetry was looked for, except any that an order of spins or orbitals brings, so the crystal may be unstable against one.", "The values with spin–orbit coupling rest on a further run, with no atom moved and the spins started along c. All the others leave it out. In our tests on four compounds of Pb, formation energies lay 0.12 eV per atom below measured enthalpies on average without the coupling, and 0.03 below with it.", "The hull is built from a list of measured and predicted phases of these elements, in the same method. Most of those were relaxed by a learned potential and then loosely by DFT, which in a few left the potential's cell as it was.", "The energies of the metals with a U, and of O₂, F₂ and Cl₂, each have a shift that is fitted to measured formation enthalpies.", "A label such as Cl1 counts that element's sites, in the structure's order.", "The formation energy is relative to bcc Rb, fcc Pb, Cu's fitted energy and Cl₂'s fitted energy.", "Our list of phases has no other structure of this formula, so none was compared.", "In our tests on five chlorides and bromides, the gap in r²SCAN with a U was up to 1.5 eV too narrow.", "r²SCAN+U+rVV10 can choose the wrong magnetic order, or give one to a crystal that really has none.", "Where Cu is beyond divalent, the gap and the moments can be false: r²SCAN with a U gave both to LaCuO₃, whose films are paramagnetic metals (Wang et al., arXiv:2504.07369, 2025)."], "caution": "Some of these results are doubtful; see the notes after them.", "structure": {"cell": {"a": 8.243, "b": 12.846, "c": 9.851, "beta": 111.81}, "sites": [["Rb", "4e", 0, 0.3453, 0.25], ["Pb", "4a", 0, 0, 0], ["Cu", "4e", 0, 0.6778, 0.25], ["Cl", "4e", 0, 0.0989, 0.25], ["Cl", "8f", 0.0832, 0.2119, 0.6096], ["Cl", "8f", 0.1408, 0.4354, 0.9311]], "relaxed_in": "r²SCAN+U+rVV10 (U = 3 eV on Cu)", "before_relaxation": {"source": "a calculated one from the Alexandria database", "space_group": "C2/c", "cell": {"a": 8.451, "b": 12.809, "c": 10.313, "beta": 111.34}, "sites": [["Rb", "4e", 0, 0.3374, 0.25], ["Pb", "4a", 0, 0, 0], ["Cu", "4e", 0, 0.6763, 0.25], ["Cl", "4e", 0, 0.0861, 0.25], ["Cl", "8f", 0.0776, 0.2123, 0.6101], ["Cl", "8f", 0.1444, 0.4395, 0.9197]]}}, "values": {"formation_energy_eV_per_atom": -1.296, "energy_above_hull_meV_per_atom": 92, "band_gap_eV": 0.74, "gap_is_direct": false, "least_direct_gap_eV": 0.75, "density_g_per_cm3": 3.66, "volume_Å3_per_atom": 30.27, "magnetic_order": "antiferromagnetic", "kind_of_order_is_decided_in_this_method": true, "net_moment_μB_per_formula_unit": 0.0, "formation_energy_with_spin_orbit_eV_per_atom": -1.258, "band_gap_with_spin_orbit_eV": 0.7, "dimensions_of_bonding": 3, "is_polar": false, "nearest_neighbours_Å": {"Cu–Cl": 2.26, "Pb–Cl": 2.77, "Rb–Cl": 3.16}, "neighbours": {"Rb": "9 Cl (5 at 3.16 to 3.31 and 4 at 3.76 to 3.91 Å)", "Pb": "6 Cl (2 at 2.77, 2 at 2.90 and 2 at 2.92 Å) [PbCl₆ octahedron, angles 80 to 100°]", "Cu": "4 Cl at 2.26 Å [CuCl₄, with angles of 96, 100, 102 and 135°]", "Cl1": "2 Pb at 2.77 Å (125° apart) and 1 Rb at 3.16 Å", "Cl2": "1 Cu at 2.26 Å, 1 Pb at 2.92 Å (Cu–Cl–Pb 137°) and 2 Rb at 3.27 and 3.76 Å", "Cl3": "1 Cu at 2.26 Å, 1 Pb at 2.90 Å (Cu–Cl–Pb 123°) and 2 Rb at 3.31 and 3.91 Å"}, "lowest_mixture_of_other_formulas": [{"formula": "RbPb2Cl5", "space_group": "P2_1/c", "share_of_atoms": 0.5, "formation_energy_eV_per_atom": -1.628, "structure_is_by_analogy": true}, {"formula": "RbCuCl3", "space_group": "Pbcn", "share_of_atoms": 0.312, "formation_energy_eV_per_atom": -1.384, "structure_is_from": "the Materials Project"}, {"formula": "CuCl2", "space_group": "C2/m", "share_of_atoms": 0.188, "formation_energy_eV_per_atom": -0.754, "structure_is_from": "the Materials Project"}], "energy_above_that_mixture_meV_per_atom": 92}, "notes_on_the_results": {"notes": ["Through its 6 Cl, Pb shares corners with 2 Pb (Pb–Cl–Pb 125°) and 4 Cu. Through its 4 Cl, Cu shares corners with 4 Pb. That count leaves out Rb.", "Occupations of the d shells' natural orbitals, out of 1 for each spin, with U = 3 eV on Cu: Cu, majority 1.00 × 2, 0.99 × 3 and minority 1.00 × 2, 0.99 × 2, 0.45.", "The electrons with a U may settle in several states, and this is the lowest that a search found in this cell.", "The band gap is indirect, from a point near k = (0.29, 0.96, 0.06) to a point near k = (0.48, 0, −0.02). At their nearest, the two edges' k-points lie 0.18 Å⁻¹ apart. The least direct gap lies at a point near k = (0.61, 0, −0.04). Here k is in the reciprocal axes of the conventional cell.", "Spin–orbit coupling changes the gap by at most a third, and on average narrows the direct gaps by under a third of the least one, so the bands are taken not to be inverted by it."]}, "run_times": {"relaxation_and_ground_state": ["The learned potential PET-MAD, first guess at the structure, which DFT may not use (16 atoms): 11 s on 4 vCPUs (Intel Xeon).", "r²SCAN+U+rVV10 single point, 17 runs (spin-polarised): from 9 s (16 atoms, 3×3×3 k-mesh) to 43 s (32 atoms, 18 k-points, light settings) on 16 vCPUs (Intel Xeon), summing to 6.2 min.", "r²SCAN+U+rVV10 single point, 3 runs (16 atoms, light settings): from 16 s to 25 s (both of those: 12 k-points, spin-polarised) on 4 vCPUs, summing to 58 s.", "r²SCAN+U+rVV10 search for the lowest filling of the orbitals, 2 runs (16 atoms, 9 k-points, spin-polarised, light settings): 58 s to 2.6 min each on 4 vCPUs (Intel Xeon).", "r²SCAN+U+rVV10 relaxation (16 atoms, 45 k-points, spin-polarised, 6 steps): 47 s on 16 vCPUs (Intel Xeon).", "r²SCAN+U+rVV10 single point with band energies, 4 runs (16 atoms, spin-polarised): from 32 s (24 k-points, bands at 13 k-points) to 1.7 min (100 k-points, bands at 107 k-points) on 16 vCPUs (Intel Xeon), summing to 3.7 min.", "r²SCAN+U+rVV10+SOC single point with band energies, 2 runs (16 atoms, 24 k-points): 74 s (bands at 13 k-points) and 94 s (with a search for the band edges over many further k-points) on 16 vCPUs (Intel Xeon).", "Together these used 3.9 vCPU-hours."]}}